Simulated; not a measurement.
{"formula": "Hf3NbAl8", "space_group": "R3m", "property": "Bader charges", "method": {"name": "r²SCAN, with Bader's analysis of the density", "program": "our DFT code", "known_error": "In our tests on over 100 crystals, our DFT code's and VASP's mean charges of an element differed by 0.01 e in the median, and by about 0.3 e at most, in perchlorates, where our DFT code's match a calculation with all the electrons."}, "notes": ["Sites are numbered by element in the order of the structure's list, and are given only where an element's atoms differ by 0.05 e or more.", "A Bader charge is not an oxidation state: in a salt it's usually smaller, and in an alloy it also counts how the atoms share the space.", "Our own script averages the atoms' charges, and gives any maximum of the density on a bond between two like atoms of a non-metal or metalloid to those atoms.", "Electrons between the atoms, as in an electride, count as an atom's unless the density has a maximum there.", "The values leave out spin–orbit coupling."], "structure": {"cell": {"a": 5.218, "c": 25.581}, "sites": [["Hf", "3a", 0, 0, 0], ["Hf", "3a", 0, 0, 0.126], ["Hf", "3a", 0, 0, 0.5024], ["Nb", "3a", 0, 0, 0.6255], ["Al", "3a", 0, 0, 0.3134], ["Al", "3a", 0, 0, 0.8137], ["Al", "9b", 0.1664, 0.8336, 0.8971], ["Al", "9b", 0.1665, 0.8335, 0.3964]], "relaxed_in": "r²SCAN", "starting_structure": "a calculated one from the Alexandria database"}, "values": {"mean_charges_e": {"Hf": 0.92, "Nb": 0.15, "Al": -0.37}, "charges_of_unlike_sites_e": {"Hf1": 1.02, "Hf2": 0.86, "Hf3": 0.9, "Al1": -0.44, "Al2": -0.31, "Al3": -0.35, "Al4": -0.37}, "mean_basin_volumes_Å3": {"Hf": 17.1, "Nb": 19.8, "Al": 16.2}}, "ground_state": {"method": "r²SCAN", "program": "our DFT code", "energy_above_hull_meV_per_atom": 32, "magnetic_order": "none"}, "run_times": {"this_property": ["Our DFT code, r²SCAN single point with Bader charges (12 atoms, 500 k-points): 42 s on 4 vCPUs (AMD EPYC)."]}}